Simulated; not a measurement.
{"formula": "TiS2", "space_group": "Fd-3m", "property": "lattice thermal conductivity", "of": {"temperature_K": 300}, "method": {"name": "harmonic phonons by finite displacements in r²SCAN", "program": "Our DFT code for the forces and phonopy 4.13 for the interpolation, with our own scripts for the force constants and sums", "known_error": "In our tests of r²SCAN, 11 of 136 crystals with a measured structure had an imaginary mode, and in 7 crystals whose lowest mode was at 20i to 73i cm⁻¹, VASP's lay within 9 cm⁻¹ of it."}, "notes": ["The electrons are smeared by 0.15 eV, which weakens any anomaly that comes from the Fermi surface.", "In a metal an imaginary mode can depend on the functional: in our test on a compound without moments, one of about 70i cm⁻¹ in r²SCAN was a real 75 in PBEsol.", "The k-points can move a metal's low modes far: in our tests a denser mesh raised one by half in one metal, and made a large imaginary one real in another.", "The remaining notes are on the crystal's structure and ground state.", "A real form can lie above another if it is made at high pressure or temperature. DFT can also misrank two forms, as r²SCAN puts rutile above anatase, and hcp Co above bcc."], "caution": "Some of these results are doubtful; see the notes after them.", "values": {"conductivity_W_per_m_K": null}, "structure": {"origin_choice": 2, "cell": {"a": 9.813}, "sites": [["Ti", "16c", 0, 0, 0], ["S", "32e", 0.2473, 0.2473, 0.2473]], "relaxed_in": "r²SCAN", "starting_structure": "a calculated one from the Materials Project"}, "ground_state": {"method": "r²SCAN", "program": "our DFT code", "energy_above_hull_meV_per_atom": 17, "magnetic_order": "none"}, "notes_on_the_results": {"notes": ["No conductivity was calculated, since the Boltzmann equation needs every phonon to be real.", "The imaginary modes weren't calculated again with more k-points, although too few can make one where the bands are steep.", "There are imaginary modes at 1 of the 3 wavevectors that were calculated. The lowest calculated mode is 60i cm⁻¹ at Γ. It has 66% of its kinetic energy on Ti and 34% on S. Ti moves furthest. So the crystal, as calculated, would distort at 0 K, unless zero-point motion prevents it. Heat can make such a structure stable, which harmonic phonons can't show.", "The remaining notes are on the crystal's structure and ground state.", "The crystal lies 17 meV per atom above another structure of this formula, one from the Materials Project in space group P-3m1.", "The ground state's bands, in r²SCAN, touch or overlap only slightly, and that functional can close a real gap."]}, "run_times": {"this_property": ["Our DFT code, r²SCAN single point (12 atoms, 8×8×8 k-mesh): 9 s on 4 vCPUs (AMD EPYC).", "Our DFT code, r²SCAN single point, 12 runs: from 32 s (12 atoms, 8×8×8 k-mesh) to 80 s (24 atoms, 256 k-points) on 16 vCPUs (AMD EPYC), summing to 12 min.", "phonopy, phonon spectrum and thermal properties from given force constants (12 atoms): 2 s on 4 vCPUs (AMD EPYC).", "phonopy, phonon density of states from given force constants (12 atoms): 1 s on 4 vCPUs (AMD EPYC).", "Together these used 3.1 vCPU-hours."]}}